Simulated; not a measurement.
{"formula": "Nb2SnC", "space_group": "C2/m", "property": "plasma frequency and Fermi velocity", "method": {"name": "r²SCAN", "program": "The DFT code and BoltzTraP2 26.3.1", "known_error": "In our tests on 28 metals, its plasma frequencies missed the measured ones by 13% in the median and were mostly too high, most of all in the magnets Fe and FeSn, at 1.7 and 2.6 times the measured."}, "notes": ["BoltzTraP2 interpolated the bands from 854 irreducible k-points. The sums over the Fermi surface are at 300 K, without spin–orbit coupling. The plasma frequency is Drude's, unscreened. All electrons are taken to have one mean free path λ, which isn't calculated. Correlations that make electrons heavier are left out."], "caution": "The crystal's structure or ground state is in some doubt; see the notes after the results.", "structure": {"cell": {"a": 5.63, "b": 3.182, "c": 7.622, "beta": 109.22}, "sites": [["Nb", "4i", 0.2406, 0, 0.6617], ["Sn", "2a", 0, 0, 0], ["C", "2d", 0, 0.5, 0.5]], "relaxed_in": "r²SCAN", "starting_structure": "a calculated one from the Alexandria database"}, "values": {"plasma_frequency_eV": 5.28, "rms_fermi_velocity_1e5_m_per_s": 6.06, "resistivity_times_mean_free_path_1e-16_ohm_m2": 11.6, "lowest_plasma_frequency_eV": 4.37, "highest_plasma_frequency_eV": 5.84, "resistivity_times_mean_free_path_along_best_axis_1e-16_ohm_m2": 9.87, "resistivity_times_mean_free_path_along_worst_axis_1e-16_ohm_m2": 16.9}, "ground_state": {"method": "r²SCAN", "program": "dft", "energy_above_hull_meV_per_atom": 53, "magnetic_order": "none"}, "notes_on_the_results": {"notes": ["The plasma frequency is 5.84 eV at 3° from a, 5.53 along b and 4.37 at 3° from the normal to the ab plane, with a root mean square of 5.28. On their own k-mesh, these sums have 0.47 states per eV and atom at the Fermi level.", "The resistivity times λ is 9.87 × 10⁻¹⁶ Ω m² at 6° from a, 10.1 along b and 16.9 at 6° from the normal to the ab plane, with a harmonic mean of 11.6.", "The remaining notes are on the crystal's structure and ground state.", "The crystal lies 53 meV per atom above another structure of this formula, one from the Materials Project in space group P6_3/mmc."]}, "run_times": {"this_property": ["r²SCAN single point with band energies, 2 runs (4 atoms, 720 k-points): 14 s (bands at 313 k-points) and 18 s (bands at 320 k-points) on 4 vCPUs (Intel Xeon).", "r²SCAN single point with band energies (4 atoms, 720 k-points, bands at 854 k-points): 10 s on 16 vCPUs (Intel Xeon).", "BoltzTraP2, band interpolation and Boltzmann transport, 2 runs (4 atoms, 3 bands): 9 s (854 irreducible k-points) and 10 s (313 irreducible k-points) on 4 vCPUs (AMD EPYC).", "Together these used 6.1 vCPU-minutes."]}}